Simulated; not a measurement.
{"formula": "Nb7Mo", "space_group": "P4/mmm", "property": "surface energy and work function", "of": {"face": "(1 0 0)", "terminations": ["Nb3Mo, with 4 Nb at 1.64 Å beneath it as cut", "4 Nb, with Nb3Mo at 1.64 Å beneath it as cut"]}, "method": {"name": "r²SCAN on a slab", "program": "dft", "known_error": "In our r²SCAN tests, work functions were 0.2 eV too low on average and up to 0.7 (37 faces of 16 crystals), and five elements' mean surface energies within 21% of measurement; compounds' are untested."}, "notes": ["The surface stress is rough: in our test on one face of a metal, it went from 0.8 to 1.9 N/m with the mesh and the thickness.", "The cut breaks 44.1 Nb–Nb (2.84 to 3.28 Å), 9.3 Nb–Mo (2.80 Å) and 2.3 Mo–Mo (3.28 Å) bonds per nm², for the two new faces together.", "The slab's two sides differ, so its energy and stress are their means, and any pair of numbers is in the order of the terminations.", "The slab is bare and stoichiometric. A learned potential (PET-OMat) chose its cut and starting positions, from which r²SCAN relaxed it, with its middle held. A reconstruction may have been missed, and no other thickness was tried."], "structure": {"cell": {"a": 3.276, "c": 13.159}, "sites": [["Nb", "1a", 0, 0, 0], ["Nb", "2g", 0, 0, 0.2512], ["Nb", "2h", 0.5, 0.5, 0.1267], ["Nb", "2h", 0.5, 0.5, 0.3807], ["Mo", "1b", 0, 0, 0.5]], "relaxed_in": "r²SCAN", "starting_structure": "a guess, made by putting other elements into another crystal's structure, and relaxing or resizing it with learned potentials", "slab": {"atoms": 32, "thickness_A": 13.1, "surface_cell": {"a": 3.28, "b": 13.16, "gamma": 90.0}}}, "values": {"mean_surface_energy_J_per_m2": 2.66, "work_function_eV": [3.6, 3.57], "mean_tensile_surface_stress_averaged_over_directions_N_per_m": 0.6, "outer_atoms_move_out_from_slab_middle_A": [{"Nb": -0.13, "Mo": -0.33}, {"Nb": -0.18}]}, "ground_state": {"method": "r²SCAN", "program": "dft", "energy_above_hull_meV_per_atom": 7, "magnetic_order": "none"}, "notes_on_the_results": {"notes": ["Another cut of this face gives 2.69 J/m²."]}, "run_times": {"this_property": ["The learned potential PET-OMat, first guess at the structure, which DFT may not use (8 atoms): 8 s on 4 vCPUs (AMD EPYC).", "The learned potential PET-OMat, screening and relaxations of candidate slabs, 3 runs (at most 112 atoms): from 20 s (1 face) to 3.5 min (15 faces) on 16 vCPUs (AMD EPYC), summing to 4.5 min.", "r²SCAN relaxation in a fixed cell, 3 runs (cell with vacuum, 6 steps): from 49 s (40 atoms, 24 k-points) to 71 s (32 atoms, 33 k-points) on 16 vCPUs (Intel Xeon), summing to 3.0 min.", "r²SCAN relaxation in a fixed cell, 2 runs (8 atoms, 121 k-points, cell with vacuum, 4 steps): 28 to 50 s each on 4 vCPUs (Intel Xeon).", "r²SCAN single point, 3 runs (cell with vacuum): from 56 s to 85 s (both of those: 32 atoms, 85 k-points) on 16 vCPUs (Intel Xeon), summing to 3.3 min.", "r²SCAN single point, 5 runs (8 atoms): from 35 s (289 k-points, cell with vacuum) to 2.8 min (1,680 k-points) on 4 vCPUs (Intel Xeon), summing to 6.5 min.", "Together these used 3.4 vCPU-hours.", "These runs were for 5 cuts of its faces together."]}}